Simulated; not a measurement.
{"series": "HI* → H* + I* on θ-CuAl₂(001)", "what_changes": "the layer that covers the face", "about": "These values are gathered from the members' own records, and the series may have further members that aren't given here. A pair of members is compared in the methods that have both. The methods disagree on it if two put it in opposite orders, each by more than any stated margin, and it's otherwise too close to tell if one is within that margin. Signs are counted likewise. A percentage is null where the mean size is within the margin. Agreement between methods doesn't show that they're right.", "quantities": [{"quantity": "the top above the free molecule, in eV", "methods_and_checks": ["Plane-wave PAW DFT. rev-vdW-DF2 made the structures and vibrations, from starts that learned potentials proposed, and r²SCAN+rVV10, optB88-vdW and RPBE are single points on those structures. optB88-vdW is close kin to rev-vdW-DF2, so their agreement shows little. RPBE has no dispersion, so it binds large fragments too weakly, to the slab and to each other. A star marks what is adsorbed. Energies are electronic, with no zero-point energy unless they say so. PET-MAD ran with D3 dispersion. A covered cell keeps its whole layer, and no barrier to getting through that is counted. Against 15 barriers of small molecules on Ru, Rh, Ir and NiAl, derived from measurements (three are those of functionals that match molecular beams, one of them RPBE), the mean absolute error was 0.41 eV (46% of the mean size) in rev-vdW-DF2, 0.50 (55%) in r²SCAN+rVV10, 0.35 (39%) in optB88-vdW and 0.16 (18%) in RPBE. On average rev-vdW-DF2 put the 7 from the gas 0.56 eV (77%) too low, the 5 splittings on the surface 0.29 eV (31%) too low and the 3 recombinations 0.28 eV (22%) too high. In rev-vdW-DF2, 29 differences between them of over 0.2 eV (0.87 on average) were 58% off, and 86% had the right sign. So rev-vdW-DF2 missed our pass mark (0.2 eV and 25%, with differences under 50% off and 85% right in sign). RPBE met it. Trends between faces are barely tested. No measured case had a halogen, a precursor or a large ligand, or was on Mo or a silicide. That check is of clean faces. Among spectators only two values were checked, water's binding among O on Ru and CO's barrier to burning among O on Rh (with 0.44 of a layer, against the measured 0.5), and the mean absolute error was 0.18 eV (20% of the mean size) in rev-vdW-DF2, 0.33 (37%) in r²SCAN+rVV10, 0.18 (21%) in optB88-vdW and 0.27 (30%) in RPBE. These are too few for a pass."], "members": [{"member": "none", "rev-vdW-DF2": -0.28, "r²SCAN+rVV10": -0.28, "optB88-vdW": -0.29, "RPBE": 0.14}, {"member": "F*, 16 in the cell, or 10.9 a nm²", "note": "On the lowest proposed path DFT couldn't converge this step's saddle, so the barrier is only an estimate, which may be too high or too low. Its own record lists doubts. ", "r²SCAN+rVV10": -0.3, "RPBE": 0.52}, {"member": "O*, 20 in the cell, or 13.7 a nm²", "note": "The saddle's mode hardly changes the reacting I–H distance, so it's mainly another motion, such as a turn, a slide or an approach to the slab. Its own record lists doubts. ", "r²SCAN+rVV10": 0.13, "optB88-vdW": -0.01, "RPBE": 0.62}]}]}